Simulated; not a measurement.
{"formula": "CsLiCu2Cl4", "space_group": "I222", "property": "spin–orbit splittings at the band edges", "method": {"name": "r²SCAN with spin–orbit coupling", "program": "dft", "known_error": "In our tests on 11 semiconductors with no atom heavier than tellurium, r²SCAN's split-off energies were typically 5% under the measured ones (in Carrier and Wei, arXiv:cond-mat/0403409), while its gaps are usually too narrow, and its spin splittings have had only one test against measurement (Sakano et al., arXiv:1205.3005)."}, "notes": ["The bands, and so the gap, were made self-consistent with spin–orbit coupling, with no atom moved.", "Coordinates of k are in the reciprocal axes of the conventional cell.", "The remaining notes are on the crystal's structure and ground state.", "r²SCAN binds monovalent Cu in halides too weakly against divalent Cu and the metal, by 0.3 to 0.5 eV for each Cu atom in our tests against measurement. So it makes the real CuCl, CuBr and CuI unstable, and halides with less Cu too stable.", "r²SCAN+rVV10 puts Cu's and Ag's filled d levels too high, so such a compound's gap is typically 1 to 2 eV too narrow, and can close."], "values": {"r²SCAN_gap_without_the_coupling_eV": 2.79, "r²SCAN_gap_with_the_coupling_eV": 2.78, "valence_top_at": "zone-boundary point k = (0, 0, 1)", "conduction_bottom_at": "Γ", "valence_spin_splitting_meV": 0, "valence_spin_splitting_coefficient_α_eV_Å": "under 0.05", "conduction_spin_splitting_meV": 0, "conduction_spin_splitting_coefficient_α_eV_Å": "under 0.05"}, "structure": {"cell": {"a": 6.262, "b": 7.847, "c": 8.659}, "sites": [["Cs", "2a", 0, 0, 0], ["Li", "2c", 0, 0, 0.5], ["Cu", "4j", 0, 0.5, 0.1482], ["Cl", "8k", 0.2277, 0.1613, 0.3367]], "relaxed_in": "r²SCAN+rVV10", "starting_structure": "a calculated one from the Alexandria database"}, "ground_state": {"method": "r²SCAN+rVV10", "program": "dft", "energy_above_hull_meV_per_atom": 56, "magnetic_order": "none"}, "notes_on_the_results": {"notes": ["Without the coupling, neither edge is a threefold level that lies clear of the other bands, so no split-off energy is given.", "Spins at the valence edge: the band's two branches lie within 1 meV of each other. Near the zone-boundary point k = (0, 0, 1) they have no splitting that is linear in k, or one with a coefficient under 0.05 eV Å. The fit gives about 0.043, which is too small to be resolved here.", "Spins at the conduction edge: the band's two branches lie within 1 meV of each other. Near Γ they have no splitting that is linear in k, or one with a coefficient under 0.05 eV Å."]}, "run_times": {"this_property": ["r²SCAN single point, 2 runs (8 atoms): 10 s (192 k-points) and 11 s (45 k-points) on 4 vCPUs.", "r²SCAN single point with band energies, 2 runs (8 atoms, 45 k-points): 10 s (bands at 51 k-points) and 15 s (bands at 8 k-points) on 4 vCPUs.", "r²SCAN+SOC single point with band energies (8 atoms, 45 k-points, with a search for the band edges over many further k-points): 13 s on 16 vCPUs (AMD EPYC).", "Together these used 6.5 vCPU-minutes."]}}